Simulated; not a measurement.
{"formula": "Tl2AgCuCl5", "space_group": "Cmc2_1", "property": "Bader charges", "method": {"name": "r²SCAN+U+rVV10 (U = 3 eV on Cu), with Bader's analysis of the density", "program": "our DFT code", "known_error": "In our tests on over 100 crystals, our DFT code's and VASP's mean charges of an element differed by 0.01 e in the median, and by about 0.3 e at most, in perchlorates, where our DFT code's match a calculation with all the electrons."}, "notes": ["A Bader charge is not an oxidation state: in a salt it's usually smaller, and in an alloy it also counts how the atoms share the space.", "Our own script averages the atoms' charges, and gives any maximum of the density on a bond between two like atoms of a non-metal or metalloid to those atoms.", "Electrons between the atoms, as in an electride, count as an atom's unless the density has a maximum there.", "The values leave out spin–orbit coupling.", "The remaining notes are on the crystal's structure and ground state.", "r²SCAN+U+rVV10 can choose the wrong magnetic order, or give one to a crystal that really has none."], "caution": "The crystal's structure or ground state is in some doubt; see the notes after the results.", "structure": {"cell": {"a": 3.991, "b": 18.026, "c": 12.272}, "sites": [["Tl", "4a", 0, 0.118, 0], ["Tl", "4a", 0, 0.1333, 0.3732], ["Ag", "4a", 0, 0.209, 0.6718], ["Cu", "4a", 0, 0.4476, 0.2483], ["Cl", "4a", 0, 0.0396, 0.6655], ["Cl", "4a", 0, 0.2944, 0.0319], ["Cl", "4a", 0, 0.3165, 0.3121], ["Cl", "4a", 0, 0.3576, 0.6841], ["Cl", "4a", 0, 0.5051, 0.4129]], "relaxed_in": "r²SCAN+U+rVV10 (U = 3 eV on Cu)", "starting_structure": "a calculated one from the Alexandria database"}, "values": {"mean_charges_e": {"Tl": 0.79, "Ag": 0.68, "Cu": 0.8, "Cl": -0.61}, "mean_basin_volumes_Å3": {"Tl": 27.3, "Ag": 18.6, "Cu": 13.3, "Cl": 26.9}}, "ground_state": {"method": "r²SCAN+U+rVV10", "program": "our DFT code", "energy_above_hull_meV_per_atom": 45, "magnetic_order": "antiferromagnetic", "kind_of_order_is_decided_in_this_method": false}, "notes_on_the_results": {"notes": ["The remaining notes are on the crystal's structure and ground state.", "The crystal's relaxation moved far from the starting structure.", "The magnetic order is undecided, since the lowest states are too close to rank with confidence.", "The crystal comes out as a metal with its U, which suits insulators: a U favours moments, and an order of charges or orbitals that would open a gap can be missed."]}, "run_times": {"this_property": ["Our DFT code, r²SCAN+U+rVV10 single point with Bader charges (18 atoms, 240 k-points, spin-polarised): 4.8 min on 16 vCPUs (Intel Xeon)."]}}